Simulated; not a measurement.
{"formula": "Ca3MgTe4", "space_group": "P4/mmm", "property": "band gap", "method": {"name": "HSE06, without phonons or spin–orbit coupling, but for the values that name the coupling", "program": "dft", "known_error": "In our tests on 150 semiconductors to which it gave 1 to 4 eV, HSE06 missed the measured gap by 0.3 eV on average, and was up to about 1 eV too narrow in ionic ones."}, "notes": ["The change that spin–orbit coupling makes to the gap is from HSE06 made self-consistent with it.", "In our tests on 16 gaps under 4 eV, HSE06 with the coupling was 0.2 eV narrower than measured on average, and it can be 1 eV narrower in an ionic crystal."], "values": {"band_gap_eV": 2.09, "gap_type": "indirect", "valence_top_at": "Γ", "conduction_bottom_at": "M", "least_direct_gap_eV": 2.24, "least_direct_gap_at": "Γ", "band_gap_with_spin_orbit_eV": 1.78, "least_direct_gap_with_spin_orbit_eV": 1.93}, "structure": {"cell": {"a": 4.432, "c": 12.46}, "sites": [["Ca", "1a", 0, 0, 0], ["Ca", "2h", 0.5, 0.5, 0.2533], ["Mg", "1b", 0, 0, 0.5], ["Te", "1c", 0.5, 0.5, 0], ["Te", "1d", 0.5, 0.5, 0.5], ["Te", "2g", 0, 0, 0.259]], "relaxed_in": "r²SCAN+rVV10", "starting_structure": "a calculated one from the Alexandria database"}, "ground_state": {"method": "r²SCAN+rVV10", "program": "dft", "energy_above_hull_meV_per_atom": 36, "band_gap_eV": 1.84, "band_gap_with_spin_orbit_eV": 1.57, "magnetic_order": "none"}, "run_times": {"this_property": ["HSE06 single point with band energies (8 atoms, 36 k-points, bands at 4 k-points): 13 s on 16 vCPUs (AMD EPYC).", "HSE06 single point (8 atoms, 16 k-points): 7 s on 16 vCPUs (AMD EPYC).", "HSE06+SOC single point (8 atoms, 16 k-points): 25 s on 16 vCPUs (AMD EPYC).", "Together these used 12 vCPU-minutes."]}}